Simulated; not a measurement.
{"formula": "CsNaSnF6", "space_group": "Pbcn", "property": "refractive index and optical absorption", "method": {"name": "r²SCAN by independent particles, moved to HSE06's gap, without excitons, local fields, phonons or spin–orbit coupling", "program": "dft", "known_error": "In our tests on 54 crystals with direct gaps over 1.2 eV, it missed the refractive index measured below the gap by 3% on average, while Abbe numbers were about a quarter too high, and absorption near the edge was often only half the measured."}, "notes": ["The onsets rest on HSE06's gap, which is too narrow in such halides, and leave out excitons, which lower a real edge and so take back part of that error. In our tests on five, that gap lay from 1.5 eV under the measured edge of absorption to 0.3 above it.", "The remaining notes are on the crystal's structure and ground state.", "The gap of a halide in r²SCAN is typically 25 to 35% too narrow, by our tests."], "values": {"refractive_index_at_long_wavelengths": 1.43, "electronic_permittivity": 2.04, "refractive_index_at_589_nm": 1.44, "refractive_index_at_589_nm_by_polarisation": {"along a": 1.44, "along b": 1.44, "along c": 1.43}, "birefringence_at_long_wavelengths": 0.003, "birefringence_at_589_nm": 0.003, "abbe_number": 89, "onset_of_direct_absorption_at_1_per_μm_eV": 8.15, "onset_above_band_gap_eV": 0.31, "onset_of_direct_absorption_at_10_per_μm_eV": 8.56, "direct_absorption_at_589_nm_per_μm": 0, "efficiency_of_an_ideal_solar_cell_0.5_μm_thick_by_direct_absorption_percent": 0.0}, "structure": {"cell": {"a": 8.306, "b": 13.383, "c": 11.128}, "sites": [["Cs", "4c", 0, 0.0679, 0.25], ["Cs", "4c", 0, 0.6136, 0.25], ["Na", "8d", 0.2482, 0.358, 0.0733], ["Sn", "8d", 0.2492, 0.3604, 0.4261], ["F", "8d", 0.0193, 0.3787, 0.4625], ["F", "8d", 0.0199, 0.1562, 0.8899], ["F", "8d", 0.2038, 0.0028, 0.9825], ["F", "8d", 0.2159, 0.2191, 0.3803], ["F", "8d", 0.2145, 0.414, 0.2625], ["F", "8d", 0.2205, 0.1888, 0.0931]], "relaxed_in": "r²SCAN", "starting_structure": "a measured one from the Crystallography Open Database"}, "ground_state": {"method": "r²SCAN", "program": "dft", "energy_above_hull_meV_per_atom": 0, "magnetic_order": "none"}, "notes_on_the_results": {"notes": ["Every transition is moved up by 1.43 eV, which makes the least direct gap 7.84 eV, as in HSE06. That is also its band gap.", "The transition across r²SCAN's least direct gap, at Γ, is forbidden or nearly so: its Kane energy 2|p|²/m is under 0.01 eV. The first transition at that point whose mean Kane energy is 1 eV or more lies 0.30 eV higher.", "Direct absorption that is under 1 per μm, but can still matter in a thick piece, begins at the least direct gap of 7.84 eV.", "Some polarisation reaches 1 per μm at 8.13 eV, and at 8.25 eV all of them do, a spread of 0.12 eV. By axis, it is first reached at 8.25 eV along a, 8.14 eV along b and 8.13 eV along c.", "Up to 15 eV, the mean ε₂, smoothed by 0.1 eV, has peaks of 1.3 at 9.5 eV, 2.1 at 11.5 eV and 1.5 at 12.9 eV."]}, "run_times": {"this_property": ["HSE06 single point with band energies (72 atoms, 4 k-points, bands at 6 k-points): 85 s on 32 vCPUs (Intel Xeon).", "r²SCAN single point with independent-particle optics (72 atoms, 16 k-points, 560 bands, k·p interpolation between the k-points): 3.8 min on 16 vCPUs (Intel Xeon).", "r²SCAN single point with independent-particle optics (72 atoms, 16 k-points, 1 k-point for the optics, 163 empty bands): 80 s on 16 vCPUs (Intel Xeon).", "Together these used 2.1 vCPU-hours."]}}